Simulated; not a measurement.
{"formula": "MgSnGeBr6", "space_group": "P4_2nm", "property": "electric field gradients and quadrupole couplings", "method": {"name": "r²SCAN+rVV10", "program": "dft", "known_error": "In our tests on 74 crystals, 83 quadrupole couplings of various elements lay typically 10% from the measured ones, and within 25% four times in five, though small ones can be far off."}, "notes": ["The gradients are for atoms at rest. Vzz is the tensor's principal value of largest size. A coupling is the size of eQVzz/h, for the isotope's tabulated quadrupole moment Q (Stone, IAEA, INDC(NDS)-0833, 2021). A site's number counts its element's sites in the structure's order.", "Spin–orbit coupling is left out, which can move the gradients at and beside Sn. In our tests it moved some heavy elements' by next to nothing, and Bi's in Bi₂Se₃ by over half.", "The remaining notes are on the crystal's structure and ground state.", "The gap of a halide in r²SCAN+rVV10 is typically 25 to 35% too narrow, by our tests."], "caution": "Some of these results are doubtful; see the notes after them.", "values": {"sites": {"Mg": {"Vzz_1e21_V_per_m2": -0.138, "asymmetry": 0.94, "isotope": "25Mg", "quadrupole_coupling_size_MHz": 0.662, "highest_NQR_line_MHz": 0.177}, "Sn": {"Vzz_1e21_V_per_m2": -2.55, "asymmetry": 0.97}, "Ge": {"Vzz_1e21_V_per_m2": 1.99, "asymmetry": 0.89, "isotope": "73Ge", "quadrupole_coupling_size_MHz": 9.42, "highest_NQR_line_MHz": 1.46}, "Br1": {"Vzz_1e21_V_per_m2": -22.0, "asymmetry": 0.54, "Vzz_axis": "at right angles to c", "isotope": "79Br", "quadrupole_coupling_size_MHz": 164, "highest_NQR_line_MHz": 85.9}, "Br2": {"Vzz_1e21_V_per_m2": -22.8, "asymmetry": 0.69, "Vzz_axis": "at right angles to c", "isotope": "79Br", "quadrupole_coupling_size_MHz": 170, "highest_NQR_line_MHz": 91.7}, "Br3": {"Vzz_1e21_V_per_m2": -21.4, "asymmetry": 0.6, "Vzz_axis": "at right angles to c", "isotope": "79Br", "quadrupole_coupling_size_MHz": 159, "highest_NQR_line_MHz": 84.4}}}, "structure": {"cell": {"a": 6.663, "c": 12.413}, "sites": [["Mg", "2a", 0, 0, 0], ["Sn", "2a", 0, 0, 0.3336], ["Ge", "2a", 0, 0, 0.6673], ["Br", "4c", 0.1863, 0.1863, 0.8365], ["Br", "4c", 0.2011, 0.2011, 0.1535], ["Br", "4c", 0.2159, 0.2159, 0.5063]], "relaxed_in": "r²SCAN+rVV10", "starting_structure": "a calculated one from the Alexandria database"}, "ground_state": {"method": "r²SCAN+rVV10", "program": "dft", "energy_above_hull_meV_per_atom": 72, "magnetic_order": "none"}, "notes_on_the_results": {"notes": ["By Löwdin's projections, Br1's p orbital along the axis of Vzz holds 1.95 electrons, and the two across it 1.74 each on average; Br2's p orbital along the axis of Vzz holds 1.95 electrons, and the two across it 1.75 each on average; Br3's p orbital along the axis of Vzz holds 1.96 electrons, and the two across it 1.76 each on average. These counts move charge from anions to cations, so they compare only between sites with like neighbours, and to about 0.03 electron. In our tests such counts followed large changes of a gradient, but not always those of about 10%.", "Where the asymmetry is near 1, Vzz's sign and axis say little."]}, "run_times": {"this_property": ["r²SCAN+rVV10 single point with electric field gradients (18 atoms, 64 k-points): 49 s on 4 vCPUs (Intel Xeon).", "r²SCAN+rVV10 single point (18 atoms, 64 k-points): 73 s on 4 vCPUs (Intel Xeon).", "Together these used 8.1 vCPU-minutes."]}}